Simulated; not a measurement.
{"title": "A matched pair for the selective deposition of HfO₂: Hf(NMe₂)₄, with BuPO₃H₂ as the inhibitor, on W(110) and on Al₂O₃", "precursor": "Hf(NMe₂)₄ [tetrakis(dimethylamido)hafnium]", "inhibitor": "BuPO₃H₂ [butylphosphonic acid]", "co-reactant": "H₂O [water]", "series": ["Selective deposition: Hf(NMe₂)₄ [tetrakis(dimethylamido)hafnium], after each inhibitor, on two surfaces. The first is bare W(110), and the second is amorphous Al₂O₃ with 7.2 OH per nm²", "Selective deposition: Hf(NMe₂)₄ [tetrakis(dimethylamido)hafnium], after BuPO₃H₂ [butylphosphonic acid], on two surfaces. The first is bare W(110), and the second is each member in turn"], "method": "Plane-wave PAW DFT, on periodic slabs. Learned potentials quenched any glass and proposed the poses and paths, and r²SCAN+rVV10 refined the lowest, so it gives the structures, bond lengths and charges. The other functionals' energies are single points on those structures, with hybrids only where the slab has a gap. A lower pose or path may exist, and only a few sorts of first reaction were searched. On a layer those were up to three sorts at what is left of the surface, and one attack on the inhibitor.", "known_errors": "Such calculations failed our test of whether they predict a measured selectivity. A kinetic rule, which we fixed beforehand, turned their energies into a call of growth on one surface, on the other, or with no selectivity. It was right for 22 of 50 published cases (44%), where always saying “no selectivity” is right for 25. Of the 25 selective cases it got 6 and had 3 backwards, and it called 9 of the other 25 selective. Where all the functionals agreed it was right for 19 of 38. On 24 further cases it got 11, as does that same guess. This tests the slabs, the energies and that rule together, and says nothing of any one energy's accuracy. The simpler comparisons of rates that are given here weren't tested themselves, and neither they nor the methods' agreement should be read as a forecast of whether or where a film grows. Each surface is one small, ideal patch, which is taken to stay as it is. A rate is that of the most reactive site that was found, however scarce, so a face with few such sites can seem as reactive as one with many. Steps, grain boundaries, dirt, later reactions, the precursor's decomposition in the gas and the growth of nuclei are left out, so a ratio of first steps' rates isn't a film's selectivity. This method's transition states missed our check against measurements: r²SCAN+rVV10 put 18 of 19, mostly of small molecules on silicon and metals, lower against the gas than experiments do, and was off by 0.38 eV on average (76% of their mean size, or 3.7 decades in a rate at 250 °C), and rev-vdW-DF2 by 0.30 eV (59%). A second check judged r²SCAN+rVV10's mean errors by pass marks that we fixed beforehand. Its measurements are mostly of small molecules, and its desorptions mostly of weakly bound ones, near 200 K. The 55 free-energy barriers to desorption from metals were 22% off, mostly too high, which passes, but is no better than guessing one value for all (rev-vdW-DF2 was 30% off, mostly too low, and misses). Without Au and Ag r²SCAN+rVV10's error is 32%, which would miss. The 31 on bare oxides and graphite were 18% off, which passes (rev-vdW-DF2 was 29% off, and misses). The 20 prefactors of desorption were 1.5 decades off, mostly too high, which only just passes, but is no better than guessing one value for all. The 16 free-energy barriers to a first reaction on metals were 26% off, mostly too low, which misses (rev-vdW-DF2 was 26% off, mostly too low, and misses). The 14 free-energy barriers to a layer's decomposition on metals were 51% off, mostly too high, which misses, and is no better than guessing one value for all (rev-vdW-DF2 was 50% off, and misses). The worst was four times too high, in a perfect layer that left its fragments no free site, and 3 more layers gave no value. The 10 chances that a precursor reacts at a collision were 4.2 decades off, too high in 8, which misses, and is no better than guessing one value for all (rev-vdW-DF2 was 4.0 decades off, too high in 8, and misses). About half of those references are our estimates from the dose that saturates a face, whereas the calculation is for its best site. The 12 chances that H₂ or CH₄ reacts at a collision with a metal were 1.6 decades off, too high in 12, which passes (rev-vdW-DF2 was 1.0 decades off, too high in 10, and passes). The 43 full layers' densities were 27% off, which misses. On metals the outcome was right for 42 of 43 molecules that react on heating, and 18 of 27 that leave whole, which misses. Another 5 of its slowest cases hadn't ended. No rate was checked for a precursor of Mo, Ru or Hf, on a native oxide, or for any precursor on a layer. The Al₂O₃ slab isn't in its lowest form. The values here count from the slab as it was prepared, unless they say otherwise.", "definitions": "Energies are electronic ones, in eV, with no zero-point term. A binding energy, a top and a reaction energy count from the surface and the molecule apart, and are negative where they lie lower. A reaction's top is its highest saddle, or what stands in for one, and its products may lie higher still. Its barrier is that top above the whole molecule's bound state, as it's given. No barrier was searched between that state and the gas or a path's start, so the desorption barrier is taken as the binding's size. A reaction's values are those of the site where its path was followed, and its product may lie lower at another. A table of the fastest reaction's rates takes each method's own fastest at each temperature. But on a layer each reaction's way in from the gas was followed too, and gives the top where it's the harder step. A layer's loss counts from the intact layer, with any co-reactant apart. It's that of one of the better-held molecules, so a weaker one may go sooner, and the last ones later. A method that has no value for it is given r²SCAN+rVV10's in the fates. Those and the uptakes are a freshly dosed layer's, before any co-reactant. A star marks what is bound to the surface, and ·H a molecule or ligand that has taken up a hydrogen.", "rates": {"about": "Rates are by transition-state theory, from each named method's energies on r²SCAN+rVV10's structures, with a value for each temperature. The spread is the range of the methods' logarithms. rev-vdW-DF2 and optB88-vdW are close kin, so their agreement shows little. Gases are ideal, with their translation, rigid rotation, symmetry number and spin. Calculated vibrations are r²SCAN+rVV10's harmonic ones, of the whole molecule and of the surface's light atoms that it engages. A small imaginary one counts as real, and any under 50 cm⁻¹ is raised to that. Estimated vibrations come from a rule of ours, which turns a gas's rigid motions into soft vibrations and is fitted to calculated ones, so their prefactors are only typical ones. On 919 calculated states, most of them outside that fit, it misses the free energy's thermal part by 12% on average (about 13-fold in a rate at 280 °C), and by far more with bulky ligands, so it's shifted to match a like calculated state where there is one. For a bulky precursor that is bonded or reacting on an insulator's layer, that shift instead comes from fits of ours to how tightly its structure is held, made on about 4,000 calculated states. With each face left out in turn, they miss those states' thermal part by 5% on average (about threefold in a rate at 250 °C). They're less sure in the most crowded states, and at a top that is no saddle. On a conductor's layer the same fits are used, and are less sure, since they were made on insulators. They're corrected there by half of their mean miss on the clean face, for that precursor or else for others. Every site is taken to cover 0.2 nm², to match the calculated one, to ignore its neighbours and to trap each molecule that strikes it while it's empty. Desorption follows from that by detailed balance. “At once” marks a constant over kT/h, about 10¹³ s⁻¹, where this theory fails and no spread is given. A reaction's rate is how fast an unreacted site is converted for good, if that were its only reaction. A product can fall back until its by-product leaves, or until a further step uses it up, which is assumed to take a second. Only the time that a site spends unreacted is counted, so a rate can exceed that step's. A reaction with no barrier, whose product lies below the bound molecule, is taken straight from the gas, with no wait as that molecule, so its rate is an upper limit. A layer's group that leaves as a molecule counts as lost only once it's in the gas. An H atom that splits off an arriving molecule on a metal is assumed not to return. The rate includes the wait for a molecule, so it can't exceed the collisions, and methods that all reach that limit may still differ on the barrier. Tunnelling, other conformers and a weakly bound molecule's free gliding are left out, so the spread isn't the whole error. These are single steps on an ideal face, and not rates of growth.", "celsius": [150, 250, 350], "pressures_Pa": {"precursor": 10, "inhibitor": 100, "co-reactant": 100}}, "surfaces": {"W(110)": {"is": "bare W(110)", "work_function_eV": {"r²SCAN+rVV10": 4.99}}, "Al₂O₃": {"is": "amorphous Al₂O₃ with 7.2 OH per nm²", "note": "This is one patch of 1.1 nm² of one glass, whose sites differ from each other and from other patches'.", "slab's_band_edges_from_the_vacuum_eV": {"r²SCAN+rVV10": {"highest_filled": -6.72, "lowest_empty": -2.14}, "HSE06-D3(BJ)": {"highest_filled": -7.6, "lowest_empty": -1.92}}}}, "precursor_on_the_clean_surfaces": {"W(110)": {"cell": "1.13 nm², 64 atoms before the gas, 3×3 k-points and 510 eV", "whole_molecule": {"held_by": "3 bonds between its Hf and the face's W and 3 bonds between its N and the face's W", "shortest_distances_Å": {"its Hf to the face's W": 2.97, "its N to the face's W": 2.3}, "its_most_stretched_bond": "Hf–N, by 7%", "bader_charge_of_the_bound_molecule_e": -0.37, "binding_energy_eV": {"r²SCAN+rVV10": -4.02, "rev-vdW-DF2": -3.41, "optB88-vdW": -3.36, "spread": "0.66 eV (16%)"}, "vibrations": "calculated", "desorption": {"log10_prefactor_per_second_at_250_C": 23.8, "log10_rate_constant_per_second": {"r²SCAN+rVV10": [-23.7, -14.6, -8.5], "rev-vdW-DF2": [-16.6, -8.8, -3.6], "optB88-vdW": [-15.9, -8.3, -3.2], "spread": [7.8, 6.3]}}}, "fastest_reaction_by_r²SCAN+rVV10_at_250_C": {"equation": "Hf(NMe₂)₄ → C₈H₂₃HfN₄* + H*, by C–H scission", "sort": "scission of one of its C–H bonds", "lengths_at_its_top_Å": {"C–H, parting": 1.48}, "bader_charge_of_the_gas's_atoms_at_its_end_e": -1.24, "reaction_energy_eV": {"r²SCAN+rVV10": -4.89, "rev-vdW-DF2": -4.13, "optB88-vdW": -3.96, "spread": "0.93 eV (19%)"}, "vibrations": "calculated", "log10_prefactor_per_second_at_250_C": 13.2}, "other_reactions": [{"equation": "Hf(NMe₂)₄ → Hf(NMe₂)₃* + NMe₂*", "doubts": ["Some of these results are doubtful; see the notes after them."], "r²SCAN+rVV10": {"reaction_energy_eV": -4.24}, "notes_on_the_results": {"doubts": ["At 250 °C its product mostly falls back.", "One of its bonds parts where no saddle was located, so its saddle is that of another stage."]}}]}, "Al₂O₃": "It isn't given here."}, "inhibitor_on_the_clean_surfaces": {"W(110)": {"cell": "1.13 nm², 64 atoms before the gas, 3×3 k-points and 540 eV", "whole_molecule": {"held_by": "1 bond between its O and the face's W", "shortest_distances_Å": {"its O to the face's W": 2.05}, "its_most_stretched_bond": "O–H, by 4%", "bader_charge_of_the_bound_molecule_e": -0.1, "binding_energy_eV": {"r²SCAN+rVV10": -2.02, "rev-vdW-DF2": -1.74, "optB88-vdW": -1.84, "spread": "0.28 eV (14%)"}, "vibrations": "calculated", "desorption": {"log10_prefactor_per_second_at_250_C": 19.5, "log10_rate_constant_per_second": {"r²SCAN+rVV10": [-4.1, 0.4, 3.4], "rev-vdW-DF2": [-0.9, 3.0, 5.6], "optB88-vdW": [-2.0, 2.1, 4.9], "spread": [3.2, 2.6, 2.2]}}}, "fastest_reaction_by_r²SCAN+rVV10_at_250_C": {"equation": "BuPO₃H₂ → O₂P(OH)Bu* + H*, by O–H scission", "doubts": ["Some of these results are doubtful; see the notes after them."], "sort": "scission of its O–H bond", "lengths_at_its_top_Å": {"O–H, parting": 1.14}, "bader_charge_of_the_gas's_atoms_at_its_end_e": -1.26, "reaction_energy_eV": {"r²SCAN+rVV10": -3.89, "rev-vdW-DF2": -3.4, "optB88-vdW": -3.48, "spread": "0.49 eV (13%)"}, "vibrations": "calculated", "notes_on_the_results": {"doubts": ["Its reaction energy is that of a lower form of the product, to which no way was calculated."]}}, "other_reactions": [{"equation": "BuPO₃H₂ → C₄H₁₀O₃P* + H*, by C–H scission", "doubts": ["Some of these results are doubtful; see the notes after them."], "r²SCAN+rVV10": {"reaction_energy_eV": -2.58}, "notes_on_the_results": {"doubts": ["Its reaction energy is that of a lower form of the product, to which no way was calculated."]}}]}, "Al₂O₃": {"cell": "1.11 nm², 111 atoms before the gas, 1×1 k-points and 540 eV", "whole_molecule": {"held_by": "1 bond between its O and the face's Al, 2 hydrogen bonds between its H and the face's O and 1 hydrogen bond between its O and the face's H", "shortest_distances_Å": {"its O to the face's Al": 1.85, "its H to the face's O": 1.35, "its O to the face's H": 1.85}, "its_most_stretched_bond": "O–H, by 15%", "bader_charge_of_the_bound_molecule_e": -0.11, "binding_energy_eV": {"r²SCAN+rVV10": -2.61, "rev-vdW-DF2": -2.4, "optB88-vdW": -2.61, "HSE06-D3(BJ)": -2.58, "ωB97M-V": -2.54, "spread": "0.21 eV (8%)"}, "vibrations": "calculated", "desorption": {"log10_prefactor_per_second_at_250_C": 22.2, "log10_rate_constant_per_second": {"r²SCAN+rVV10": [-8.7, -2.8, 1.2], "rev-vdW-DF2": [-6.1, -0.7, 3.0], "optB88-vdW": [-8.7, -2.8, 1.2], "HSE06-D3(BJ)": [-8.4, -2.5, 1.4], "ωB97M-V": [-7.9, -2.1, 1.8], "spread": [2.6, 2.1, 1.8]}}}, "fastest_reaction_by_r²SCAN+rVV10_at_250_C": {"equation": "OH* + BuPO₃H₂ → O₂P(OH)Bu* + H₂O (one of its paths)", "doubts": ["Some of these results are doubtful; see the notes after them."], "sort": "condensation of its O–H with the face's O–H group", "lengths_at_its_top_Å": {"O–H, parting": 1.71, "H–O, forming": 1.0, "Al–O, forming": 2.42}, "reaction_energy_with_the_by_product_in_the_gas_eV": {"r²SCAN+rVV10": -1.39, "rev-vdW-DF2": -1.21, "optB88-vdW": -1.38, "HSE06-D3(BJ)": -1.47, "ωB97M-V": -1.46, "spread": "0.26 eV (19%)"}, "the_same_with_the_product_settled_to_a_lower_form_which_the_rates_do_not_use_eV": {"r²SCAN+rVV10": -1.75, "rev-vdW-DF2": -1.56, "optB88-vdW": -1.75, "HSE06-D3(BJ)": -1.79, "ωB97M-V": -1.86, "spread": "0.30 eV (17%)"}, "desorption_barrier_of_the_by_product_eV": {"r²SCAN+rVV10": 1.06, "rev-vdW-DF2": 0.96, "optB88-vdW": 1.01, "HSE06-D3(BJ)": 0.94, "ωB97M-V": 1.0, "spread": "0.12 eV (11%)"}, "vibrations": "calculated", "log10_prefactor_per_second_at_250_C": 13.7, "notes_on_the_results": {"doubts": ["On its path the molecule comes near its periodic image, so the values include that contact."]}}, "other_reactions": [{"equation": "BuPO₃H₂ → O₂P(OH)Bu* + H*, by O–H scission", "doubts": ["Some of these results are doubtful; see the notes after them."], "notes_on_the_results": {"doubts": ["At 250 °C its product mostly falls back.", "Its reaction energy is that of a lower form of the product, to which no way was calculated."]}}, {"equation": "OH* + BuPO₃H₂ → O₂P(OH)Bu* + H₂O (one of its paths)", "doubts": ["Some of these results are doubtful; see the notes after them."], "r²SCAN+rVV10": {"reaction_energy_with_the_by_product_in_the_gas_eV": -0.49, "the_same_with_the_product_settled_to_a_lower_form_which_the_rates_do_not_use_eV": -1.19}, "notes_on_the_results": {"doubts": ["No barrier was found.", "Its rate has the by-product leave before the product takes its settled form, which has more bonds to the face. If the two go together, the reaction may last more readily than its rate says, by up to 6.3 decades in r²SCAN+rVV10 at 250 °C."]}}]}}, "inhibitor_layers": {"W(110)": {"form": "a layer of PC₄H₁₀O₃ from BuPO₃H₂, held by O–W bonds (BuPO₃H₂ → PC₄H₁₀O₃* + ½ H₂)", "doubts": ["Some of these results are doubtful; see the notes after them."], "molecules_in_the_cell": 8, "molecules_per_nm2": 5.4, "height_Å": 8.8, "bonds_to_the_face": {"O–W": {"for_each_molecule": 2.2, "mean_Å": 2.17}}, "share_of_the_face_hidden_from_above": 1.0, "widest_opening_from_above_Å": 0.1, "widest_opening_with_one_missing_Å": 0.1, "energy_of_adding_the_first_eV": {"r²SCAN+rVV10": -2.98, "rev-vdW-DF2": -2.68, "optB88-vdW": -2.82, "spread": "0.30 eV (10%)"}, "loss_by_heat": {"equation": "PC₄H₁₁O₃* → PC₄H₁₀O₂* + HO*", "doubts": ["An acid's layer on a metal may also decompose by C–H scission, which wasn't searched, and so may go far sooner than this.", "Some of these results are doubtful; see the notes after them."], "vibrations": "estimated", "log10_rate_of_crossing_its_top_per_molecule_per_second": {"rev-vdW-DF2": [6.7, 8.0, 8.9], "optB88-vdW": [5.6, 7.1, 8.1]}, "notes_on_the_results": {"doubts": ["By r²SCAN+rVV10 at 250 °C its product mostly falls back, so its rate of crossing is an upper limit on its decomposing by this path.", "Its top has no imaginary vibration among the atoms that were moved, so it's very flat, or needs more of the face to move.", "In PC₄H₁₁O₃* → PC₄H₁₀O₂* + HO* nothing was followed to the gas. Its products lie where the path ended, which may be far above their lowest places. So the molecule may decompose nearly as fast as it crosses that top."]}}, "loss_by_H₂O": {"equation": "C₄H₁₀O₃P* + H₂O → BuPO₃H₂ + OH*", "doubts": ["Some of these results are doubtful; see the notes after them."], "note": "In r²SCAN+rVV10 its top is crossed far faster than this, and the rate is set by the escape of what leaves.", "reaction_energy_with_the_by_product_in_the_gas_eV": {"r²SCAN+rVV10": 2.02, "rev-vdW-DF2": 1.66, "optB88-vdW": 1.89, "spread": "0.36 eV (18%)"}, "vibrations": "calculated", "log10_rate_per_molecule_per_second": {"r²SCAN+rVV10": [-13.1, -8.5, -5.4], "rev-vdW-DF2": [-8.8, -5.9, -4.6], "optB88-vdW": [-11.6, -7.3, -4.7], "spread": [4.3, 2.6, 0.8]}, "notes_on_the_results": {"doubts": ["Bonds other than its own changed too, and the energies include that.", "The layer is crowded, in that its weakest molecule gains 0.5 eV less than a lone one in r²SCAN+rVV10. Any one molecule's loss can relieve that, so a fast loss may only thin the layer.", "At the end of the path of C₄H₁₀O₃P* + H₂O → BuPO₃H₂ + OH*, what should leave has given a proton back to the co-reactant. So that state isn't the equation's products, and no energy is given for those on the surface."]}}, "notes_on_the_results": {"doubts": ["The program warned of the cell with 8 molecules (density in vacuum).", "The program warned of the cell with 9 molecules (density in vacuum)."]}}}, "precursor_on_a_full_layer": {"W(110)": {"note": "These take the layer as given, though r²SCAN+rVV10 doesn't show it to stay at 150 or 250 or 350 °C.", "whole_molecule": {"held_by": "no bond or hydrogen bond, going by distances", "shortest_distances_Å": {"its Hf to an inhibitor's H": 3.14}, "height_of_its_Hf_above_the_undisturbed_layer's_highest_heavy_atom_Å": 3.0, "bader_charge_of_the_bound_molecule_e": 0.02, "binding_energy_eV": {"r²SCAN+rVV10": -0.69, "rev-vdW-DF2": -0.64, "optB88-vdW": -0.97, "spread": "0.33 eV (48%)"}, "vibrations": "estimated", "desorption": {"log10_rate_constant_per_second": {"r²SCAN+rVV10": [12.2, "at once", "at once"], "rev-vdW-DF2": [12.8, "at once", "at once"], "optB88-vdW": [8.8, 10.8, 12.1], "spread": [4.0, null, null]}}}}, "Al₂O₃": {"note": "These take the layer as given, though r²SCAN+rVV10 doesn't show it to stay at 250 or 350 °C.", "cell": "1.11 nm², with 207 atoms in the slab and its layer, 1×1 k-points and a cutoff of 540 eV", "whole_molecule": {"held_by": "no bond or hydrogen bond, going by distances", "shortest_distances_Å": {"its Hf to an inhibitor's H": 2.97}, "height_of_its_Hf_above_the_undisturbed_layer's_highest_heavy_atom_Å": 1.3, "bader_charge_of_the_bound_molecule_e": 0.02, "binding_energy_eV": {"r²SCAN+rVV10": -0.67, "rev-vdW-DF2": -0.59, "optB88-vdW": -0.94, "HSE06-D3(BJ)": -0.66, "spread": "0.35 eV (52%)"}, "vibrations": "estimated", "desorption": {"log10_rate_constant_per_second": {"r²SCAN+rVV10": [12.5, "at once", "at once"], "rev-vdW-DF2": ["at once", "at once", "at once"], "optB88-vdW": [9.3, 11.2, 12.4], "HSE06-D3(BJ)": [12.5, "at once", "at once"]}}}, "notes_on_the_results": {"doubts": ["The search met a form of the layer that lies 0.35 eV below the one that it was given, and its energies count from that."]}}}, "precursor_on_a_layer_with_one_molecule_missing": {"Al₂O₃": {"note": "These take the layer as given, though r²SCAN+rVV10 doesn't show it to stay at 250 or 350 °C.", "cell": "1.11 nm², with 191 atoms in the slab and its layer, 1×1 k-points and a cutoff of 540 eV", "whole_molecule": {"held_by": "no bond or hydrogen bond, going by distances", "shortest_distances_Å": {"its Hf to an inhibitor's H": 3.04}, "height_of_its_Hf_above_the_undisturbed_layer's_highest_heavy_atom_Å": 0.3, "bader_charge_of_the_bound_molecule_e": 0.03, "binding_energy_eV": {"r²SCAN+rVV10": -0.91, "rev-vdW-DF2": -0.79, "optB88-vdW": -1.23, "HSE06-D3(BJ)": -0.88, "ωB97M-V": -1.06, "spread": "0.44 eV (48%)"}, "vibrations": "estimated", "desorption": {"log10_prefactor_per_second_at_250_C": 19.1, "log10_rate_constant_per_second": {"r²SCAN+rVV10": [9.6, 11.4, 12.6], "rev-vdW-DF2": [11.0, 12.6, "at once"], "optB88-vdW": [5.8, 8.3, 10.0], "HSE06-D3(BJ)": [10.0, 11.7, 12.9], "ωB97M-V": [7.8, 10.0, 11.4], "spread": [5.2, 4.3, null]}}}, "fastest_reaction_by_r²SCAN+rVV10_at_250_C": {"equation": "[C₄H₉O₃P]H* + Hf(NMe₂)₄ → [C₄H₉O₃P]Hf(NMe₂)₃* + HNMe₂, where the inhibitor's group is in square brackets", "doubts": ["Some of these results are doubtful; see the notes after them."], "sort": "an attack at the inhibitor's own O–H, with the precursor bonding to that group's free O", "vibrations": "estimated", "notes_on_the_results": {"doubts": ["No barrier was found on the path to its product, so its rate is an upper limit.", "That nothing hinders its way from the gas is the learned potential's finding alone.", "The search met a form of the layer that lies 0.68 eV below the one that it was given, and its energies count from that."]}}, "notes_on_the_results": {"doubts": ["The search met a form of the layer that lies 0.43 eV below the one that it was given, and its energies count from that."]}}}, "comparison": {"about": "These are calculated steps on ideal slabs, and no forecast of whether or where a film grows, even where the methods agree. A rule that we built on such steps called 22 of 50 published cases of selective deposition rightly (44%), where always saying “no selectivity” gets 25. What follows comes from the same states as the rates above. The precursor's uptake is how often an empty site gains it for at least a second. Where the bound molecule stays that long, every collision is assumed to count, less any that a calculated saddle before that state turns back. Otherwise it's the collisions times the chance of its likeliest reaction that leaves its central atom there. It has a range where a product can fall back or carry that atom off, or where the whole molecule, if it ignored its neighbours, would fill most sites but leaves within a second, as the further step that uses that state up takes a second or no time. Where r²SCAN+rVV10 has a by-product leave within that second, its calculated exit is the further step, and gives no range. By our own criterion the inhibitor stays where a lone molecule takes the layer's form within 100 s at 100 Pa, and then can't return to the gas within a second. A form that loses an H to a metal, or an acidic one to a bare metallic nitride's N or a metal's adsorbed O (whose hop to the metal is assumed), stays instead unless it's over 0.2 eV uphill in free energy, with that H adsorbed or gone as H₂ at 0.1 Pa, and always where we lack the H's energy. The layer is then taken to be complete, unless heat removes one of its molecules, or takes one over the top of a scission on a metal (other than a β hydrogen's), within a second, which may only thin it, and the precursor then has no rate. Nor has it where a form that wouldn't last crosses such a top, or loses one of two fragments other than H, sooner than it returns to the gas. Otherwise, where no form stays the surface is taken to be clean, though a few molecules may still break there, and where only another form does, whose layer wasn't calculated, the precursor has no rate. A layer is full by our own cut-off on what a further molecule gains, and a missing molecule's site is as it was before the inhibitor came. Further bonds, cross-links and reactions of a molecule's leftover ligands are left out, and only a few sorts of loss were searched. A form that has given off a by-product is assumed not to return, though on a hydroxylated oxide it might, by taking a neighbouring OH's proton.", "the_inhibitor's_fate": {"W(110)": {"note": "These leave out a possible way of decomposing, which wasn't searched.", "r²SCAN+rVV10": ["thins or decomposes", "thins or decomposes", "thins or decomposes"], "rev-vdW-DF2": ["thins or decomposes", "thins or decomposes", "thins or decomposes"], "optB88-vdW": ["thins or decomposes", "thins or decomposes", "thins or decomposes"]}, "Al₂O₃": {"r²SCAN+rVV10": ["stays", "thins or decomposes", "thins or decomposes"], "rev-vdW-DF2": ["thins or decomposes", "thins or decomposes", "thins or decomposes"], "optB88-vdW": ["stays", "thins or decomposes", "thins or decomposes"], "HSE06-D3(BJ)": ["stays", "thins or decomposes", "thins or decomposes"], "ωB97M-V": ["stays", "thins or decomposes", "thins or decomposes"]}}}, "run_times": {"about": "Measured hours of all the calculations that this pair draws on, most of which other records share. A card is a GPU.", "programs": ["dft", "dft", "PET-MAD-S 1.6.0", "dft-python", "simple-dftd3 1.7"], "r²SCAN+rVV10": {"core_hours": 1773.4}, "rev-vdW-DF2": {"core_hours": 225.22}, "optB88-vdW": {"core_hours": 244.5}, "HSE06-D3(BJ)": {"core_hours": 12.54, "card_hours": 0.16}, "ωB97M-V": {"core_hours": 22.56, "card_hours": 0.24}, "searches, and other runs": {"core_hours": 1437.01, "card_hours": 0.22}}}